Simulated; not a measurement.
{"formula": "MnPt15In4", "space_group": "P4/mmm", "property": "magnetocrystalline anisotropy and orbital moments", "method": {"name": "r²SCAN with spin–orbit coupling, in the projected form, by second variation, summed by tetrahedra", "program": "dft", "known_error": "On 20 ferromagnetic metals in our tests, given their measured structures and orders, it had the measured easy direction for 16 and the anisotropy constant within a factor of two for 10, but another order can reverse its sign. r²SCAN has no unique form for spins that can tilt. On 60 random magnets with small cells, in the DFT code but with smearing, older PAW data and coarser k-meshes, the spin–orbit part in its multicollinear form, which we trust less, differed from the projected form's by a median of 21%, and had the other sign for 6. In the projected form, second variation came within 10% of self-consistent runs for 56 of the 58 of those that had both."}, "notes": ["These values belong to the calculated collinear order, which may well not be the real one, and another order would have others.", "With so heavy an element, second variation can be a third off a self-consistent result.", "The anisotropy is for 0 K, and includes the dipolar energy. We haven't tested the orbital moments against measurements.", "An element's sites are numbered as they come in the structure.", "The remaining notes are on the crystal's structure and ground state.", "r²SCAN can give a metal moments that are too large, or that the real one lacks, and can choose the wrong order."], "caution": "The crystal's structure or ground state is in some doubt; see the notes after the results.", "structure": {"cell": {"a": 3.998, "c": 19.935}, "sites": [["Mn", "1a", 0, 0, 0], ["Pt", "1c", 0.5, 0.5, 0], ["Pt", "2e", 0, 0.5, 0.5], ["Pt", "2h", 0.5, 0.5, 0.1965], ["Pt", "2h", 0.5, 0.5, 0.3988], ["Pt", "4i", 0, 0.5, 0.0951], ["Pt", "4i", 0, 0.5, 0.2977], ["In", "2g", 0, 0, 0.197], ["In", "2g", 0, 0, 0.399]], "relaxed_in": "r²SCAN", "starting_structure": "a calculated one from the Alexandria database"}, "values": {"anisotropy_constant_MJ_per_m3": -0.67, "anisotropy_energy_meV_per_magnetic_atom": -1.3, "easy_plane_at_right_angles_to": "c", "direction_is_clear_of_the_k_point_error": true, "spin_magnetisation_T": 0.16, "orbital_moments_μB": {"spins along c": {"Mn": 0.029, "Pt1": 0.016, "Pt3": -0.001, "Pt4": 0.0, "Pt5": 0.013}, "spins along a": {"Mn": 0.031, "Pt1": 0.01, "Pt3": 0.004, "Pt4": 0.003, "Pt5": 0.004}}}, "ground_state": {"method": "r²SCAN", "program": "dft", "energy_above_hull_meV_per_atom": 4, "magnetic_order": "ferromagnetic", "kind_of_order_is_decided_in_this_method": false}, "notes_on_the_results": {"notes": ["Spin–orbit coupling is added to the collinear state by second variation. In r²SCAN the spin moments within atomic spheres are Mn 4.07, Pt1 0.17, Pt5 0.12 μB.", "The spins lie in the plane at right angles to c. Along c they cost 1.34 meV per magnetic atom more, so K = −0.67 MJ/m³, to within about 0.06 from the k-points and how they are summed.", "In meV per magnetic atom, the energy along a less that along c is made of −0.99 from spin–orbit coupling in second variation with smearing, −0.25 from removing the smearing and −0.09 from the dipolar fields between the atoms (without a sample's shape). Half the change in each element's spin–orbit energy is Mn +0.09, Pt −0.84, In +0.01. That splits what two elements cause together equally between them, and would add up to the first part if second order were exact.", "Orbital moments are means over a site's atoms, projected on orthogonalised (Löwdin) atomic orbitals, in second variation, and positive where parallel to the atom's spin.", "The anisotropy field 2|K|/M would be 10.3 T, but no field, magnetic hardness or energy product is given as a value where μ₀M is under 0.2 T.", "The dipolar part is summed over the spin density of the run without spin–orbit coupling. It leaves out each atom's field on itself, taking an atom to be all the points that lie nearest to it.", "In its projected form, r²SCAN sees the spin density only along the direction that is being tested, so a tilt of the spins away from that direction has no exchange field.", "The finest k-mesh has 4,374 points. The directions' energies are summed on it by tetrahedra, which have no smearing but converge more slowly with the k-mesh. The density, the spin and orbital moments and the elements' shares have a Gaussian smearing of 0.1 eV. The PAW data and the cutoff, of 627 eV, are the defaults of the DFT code.", "The remaining notes are on the crystal's structure and ground state.", "The magnetic order is undecided, since the lowest states are too close to rank with confidence."]}, "run_times": {"this_property": ["r²SCAN single point (20 atoms, 162 k-points, spin-polarised): 49 s on 8 vCPUs (Intel Xeon).", "NumPy and SciPy, dipolar sum over the spin density: 13 s on 8 vCPUs (Intel Xeon).", "r²SCAN single point with force-theorem magnetic anisotropy, continued from the converged state, 3 runs (20 atoms, 162 k-points, spin-polarised): from 2.7 min to 17 min (4,374-point k-mesh for the non-self-consistent bands) on 8 vCPUs (Intel Xeon), summing to 27 min.", "Together these used 3.8 vCPU-hours."]}}